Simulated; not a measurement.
{"formula": "SrZn5", "space_group": "P6/mmm", "property": "electric field gradients and quadrupole couplings", "method": {"name": "r²SCAN", "program": "dft", "known_error": "In our tests on 74 crystals, 83 quadrupole couplings of various elements lay typically 10% from the measured ones, and within 25% four times in five, though small ones can be far off."}, "notes": ["The gradients are for atoms at rest. Vzz is the tensor's principal value of largest size. A coupling is the size of eQVzz/h, for the isotope's tabulated quadrupole moment Q (Stone, IAEA, INDC(NDS)-0833, 2021). A site's number counts its element's sites in the structure's order.", "The remaining notes are on the crystal's structure and ground state.", "A real form can lie above another if it is made at high pressure or temperature. DFT can also misrank two forms, as r²SCAN puts rutile above anatase, and hcp Co above bcc."], "caution": "Some of these results are doubtful; see the notes after them.", "values": {"sites": {"Sr": {"Vzz_1e21_V_per_m2": 1.31, "asymmetry": 0.0, "isotope": "87Sr", "quadrupole_coupling_size_MHz": 9.68, "highest_NQR_line_MHz": 1.61}, "Zn1": {"Vzz_1e21_V_per_m2": -4.06, "asymmetry": 0.0, "Vzz_axis": "along c", "isotope": "67Zn", "quadrupole_coupling_size_MHz": 12.0, "highest_NQR_line_MHz": 3.59}, "Zn2": {"Vzz_1e21_V_per_m2": -1.77, "asymmetry": 0.14, "Vzz_axis": "along c", "isotope": "67Zn", "quadrupole_coupling_size_MHz": 5.23, "highest_NQR_line_MHz": 1.56}}}, "structure": {"cell": {"a": 5.476, "c": 4.2}, "sites": [["Sr", "1a", 0, 0, 0], ["Zn", "2c", "1/3", "2/3", 0], ["Zn", "3g", 0.5, 0, 0.5]], "relaxed_in": "r²SCAN", "starting_structure": "a calculated one from the Materials Project"}, "ground_state": {"method": "r²SCAN", "program": "dft", "energy_above_hull_meV_per_atom": 27, "magnetic_order": "none"}, "notes_on_the_results": {"notes": ["At Zn2, a coarser mesh of k-points changes the gradient by 7%.", "At Sr, a coarser mesh of k-points may change the gradient by up to a quarter, or by 0.04 × 10²¹ V/m² where it is small.", "The remaining notes are on the crystal's structure and ground state.", "The crystal lies 27 meV per atom above another structure of this formula, a measured one (COD 2310336) in space group Pnma."]}, "run_times": {"this_property": ["r²SCAN single point with electric field gradients, 2 runs (6 atoms): 42 s (2,160 k-points) and 77 s (4,500 k-points) on 4 vCPUs (Intel Xeon)."]}}